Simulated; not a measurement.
{"formula": "PtGaAl", "space_group": "F-43m", "property": "optical response and colour of a metal", "method": {"name": "r²SCAN", "program": "dft", "known_error": "In our tests on 21 metals, its reflectance near 633 nm missed the measured one by 4 percentage points in the median, but by 19 to 28 in copper, TiN and AuAl₂, and in an earlier test by 38 in VN."}, "notes": ["The spectrum is that of independent particles, without local fields or spin–orbit coupling. The free electrons' damping isn't calculated, but taken as 0.1 eV. The transitions between bands are smeared by 0.1 eV, and their lifetimes, which would smooth peaks and dips, are left out.", "A reflectance is a flat surface's at normal incidence, and the colour is that of its mirror reflection in daylight. They and ε are means over polarisations. The film is free-standing and has that mean ε, and the sunlight is AM1.5G. The sphere is far smaller than the wavelength, and a value for a range is a mean over photon energy. The dip is the lowest clear local minimum from 390 to 750 nm, and its place is only rough.", "The lowest plasmon is taken as the first energy at which ε₁ rises through zero with an ε₂ under 2, or under 5 if that zero is sharp. The strongest peak of energy loss can lie far higher. Over 8 eV ε₁ often grazes zero, so the plasmon can be many eV wide, and another zero could have counted. Its energy hasn't been tested against measurement."], "values": {"unscreened_plasma_energy_of_free_electrons_eV": 8.35, "lowest_plasmon_eV": 16.57, "interband_onset_eV": null, "reflectance_percent": {"450 nm": 49, "550 nm": 84, "633 nm": 88, "650 nm": 88}, "permittivity_at_633_nm": {"ε1": -16, "ε2": 4.7}, "dip_in_reflectance": {"wavelength_nm": 390, "reflectance_percent": 20}, "interband_ε2": {"0.5 eV": 12, "0.75 eV": 29, "1 eV": 32, "1.25 eV": 15, "1.5 eV": 8.0, "2 eV": 3.6, "3 eV": 3.1, "5 eV": 5.2}, "plasmonic_quality_−ε1/ε2_at_633_nm": 3.5, "colour_CIELAB": {"L*": 93, "a*": -8, "b*": 27, "C*": 28}, "sunlight_absorbed_by_an_opaque_piece_percent": 19, "daylight_through_a_10_nm_film_percent": 53, "absorption_of_a_small_sphere_in_water_um2_per_um3": {"400 to 700 nm": 40, "700 to 1350 nm": 1.5}, "mean_interband_ε2_from_800_to_2500_nm": 21}, "structure": {"cell": {"a": 5.914}, "sites": [["Pt", "4a", 0, 0, 0], ["Ga", "4c", 0.25, 0.25, 0.25], ["Al", "4d", 0.75, 0.75, 0.75]], "relaxed_in": "r²SCAN", "starting_structure": "a calculated one from the Alexandria database"}, "ground_state": {"method": "r²SCAN", "program": "dft", "energy_above_hull_meV_per_atom": 8, "magnetic_order": "none"}, "notes_on_the_results": {"notes": ["The mean ε₁ first rises through zero at 2.95 eV, but with an ε₂ of 3.2 that is too damped to count as a plasmon. With such a loss a zero counts only if its width is under a fifth of its energy, and this one's width is 0.69 eV. The lowest zero that is sharp, or has little loss, is the plasmon at 16.57 eV.", "Up to 8 eV, the mean ε₂ of the transitions between bands has local peaks of 37 at 0.9 eV and 12 at 4.0 eV. It is already over 1 at 0.3 eV, the lowest energy that is looked at, so no onset is given. A clear window, in which it stays under 1 just above the plasmon, is looked for only where the plasmon lies under 5 eV.", "Between 0.5 and 5 eV, a small sphere of it in water absorbs with its most prominent peak at 2.67 eV, where its cross-section for each volume is 127 μm² per μm³ and ε is −3.5 + 2.3i. The sphere's plasmon needs ε₁ near −3.5 and a small ε₂."]}, "run_times": {"this_property": ["r²SCAN single point with independent-particle optics (3 atoms, 11×11×11 k-mesh, 40 bands, k·p interpolation between the k-points): 19 s on 4 vCPUs (AMD EPYC)."]}}